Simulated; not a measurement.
{"formula": "CaTe", "space_group": "Pm-3m", "property": "effective masses", "method": {"name": "r²SCAN+rVV10 without spin–orbit coupling or phonons, as the bare bands' conductivity masses, averaged over each edge's carriers at 300 K", "program": "The DFT code and BoltzTraP2 26.3.1"}, "notes": ["The distance to the next band is the least at one k-point, among the states within 0.1 eV of the edge.", "The remaining notes are on the crystal's structure and ground state.", "A real form can lie above another if it is made at high pressure or temperature. DFT can also misrank two forms, as r²SCAN puts rutile above anatase, and hcp Co above bcc.", "The ground state's two gaps alone don't show whether spin–orbit coupling has inverted the bands."], "caution": "Some of these results are doubtful; see the notes after them.", "structure": {"cell": {"a": 3.897}, "sites": [["Ca", "1a", 0, 0, 0], ["Te", "1b", 0.5, 0.5, 0.5]], "relaxed_in": "r²SCAN+rVV10", "starting_structure": "a calculated one from the Materials Project"}, "values": {"electron_mass_mₑ": 0.42, "electron_density_of_states_mass_mₑ": 0.9, "effective_density_of_conduction_states_at_300_K_per_cm3": 2.1e+19, "conduction_bottom_at": "M", "distance_to_the_next_conduction_band_eV": 2.35, "hole_mass_mₑ": 0.25, "hole_density_of_states_mass_mₑ": 0.66, "effective_density_of_valence_states_at_300_K_per_cm3": 1.3e+19, "valence_top_at": "M", "distance_to_the_next_valence_band_eV": "over 3"}, "ground_state": {"method": "r²SCAN+rVV10", "program": "dft", "energy_above_hull_meV_per_atom": 348, "magnetic_order": "none"}, "notes_on_the_results": {"notes": ["Holes, whose edge lies at M: 0.25 mₑ in all directions. Their density-of-states mass, with all bands and valleys, is 0.66 mₑ. At the edge's own wavevector, the next band lies 4.06 eV lower. Among the states within 0.1 eV of the edge, that vertical distance falls to about 3.83 eV.", "Spin–orbit coupling may invert these bands, which would make these masses false.", "The gap of these bands, 0.18 eV, is well under HSE06's with spin–orbit coupling, 0.36, so a light band's mass is probably too light.", "The remaining notes are on the crystal's structure and ground state.", "The crystal lies 348 meV per atom above another structure of this formula, a measured one (COD 9008608) in space group Fm-3m.", "In r²SCAN+rVV10, a gap as narrow as this crystal's is often half the real one, or less."], "on_the_method": {"known_error": "These bands' gap is far from HSE06's, which our tests don't cover, and a light band's mass can then be off by a factor of two or more."}}, "run_times": {"this_property": ["r²SCAN+rVV10 single point with band energies, 6 runs (2 atoms, 500 k-points): from 5 s (bands at 44 k-points) to 9 s (bands at 320 k-points) on 4 vCPUs (AMD EPYC), summing to 40 s.", "BoltzTraP2, band interpolation and Boltzmann transport (2 atoms, 2 bands, 348 irreducible k-points): 30 s on 4 vCPUs (AMD EPYC).", "Together these used 4.7 vCPU-minutes."]}}